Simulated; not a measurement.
{"formula": "Nb4AuZnC2", "space_group": "P-6m2", "property": "orbital make-up of the electronic states", "method": {"name": "r²SCAN, with Löwdin's projections of the states", "program": "our DFT code", "known_error": "In our tests on 61 crystals, our DFT code and VASP agreed within 0.05 eV on a centre and 1 point on a share nine times in ten, but another choice of orbitals often changes a share by 10 to 60% of itself, and typically moves a centre by 0.1 eV, or by 0.3 for an early metal's d and 0.7 for a metal's p."}, "notes": ["Our DFT code projects the states on free atoms' orbitals, made orthogonal by Löwdin's method, and our own script averages over energy, so counts and shares are approximate.", "A shell's centre is the mean energy of the middle 80% of its filled states, over all its element's atoms, and its marks are the means around their 10% and 90% points. Its count includes its share of the bonds, so a formally empty shell has one too.", "In our tests against measurement (in arXiv:1505.05245 and arXiv:2007.11150), r²SCAN put the d states of Zn and Cd 1.6 to 3.2 eV too high.", "Energies are from the Fermi level, and states are counted down to −12 eV, or −17 for Nb 4d, Zn 3d and C 2p. A shell may have gaps between its marks, so its centre is a mean and needn't be a level. Weight in a distant band can pull a mark far out, and the centre too.", "Densities of states are of both spins, and are converged to about 5%, except beside narrow peaks and in dips. Those at the Fermi level are averaged over about 0.1 eV, so beside a steep edge they take in its tail.", "The rest of the states lies in shells that aren't named, such as most elements' outer s, or in no orbital, as between the atoms. Most metals' empty p shells aren't projected on, so their neighbours' counts and shares take in part of that weight.", "These states are calculated without spin–orbit coupling, which would split Au 5d."], "structure": {"cell": {"a": 3.151, "c": 13.733}, "sites": [["Nb", "2g", 0, 0, 0.3395], ["Nb", "2h", "1/3", "2/3", 0.1654], ["Au", "1a", 0, 0, 0], ["Zn", "1d", "1/3", "2/3", 0.5], ["C", "2i", "2/3", "1/3", 0.253]], "relaxed_in": "r²SCAN", "starting_structure": "a calculated one from the Open Quantum Materials Database"}, "values": {"filled_shells": {"Nb 4d": {"electrons_per_atom": 4.1, "centre_eV": -3.01, "lower_mark_eV": -7.5, "upper_mark_eV": -0.6}, "Au 5d": {"electrons_per_atom": 9.5, "centre_eV": -4.77, "lower_mark_eV": -5.9, "upper_mark_eV": -3.1}, "Zn 3d": {"electrons_per_atom": 9.9, "centre_eV": -6.86, "lower_mark_eV": -7.1, "upper_mark_eV": -6.6}, "C 2p": {"electrons_per_atom": 3.2, "centre_eV": -4.6, "lower_mark_eV": -6.0, "upper_mark_eV": -3.1}}, "states_at_the_fermi_level_per_eV_per_atom": 0.52, "mean_states_per_eV_per_atom_in_ranges_from_the_fermi_level": {"−1.5 to 0 eV": 0.64, "−0.3 to 0 eV": 0.41, "0 to 0.3 eV": 0.53, "0 to 1.5 eV": 0.5}, "shares_at_the_fermi_level_percent": {"Nb 4d": 75, "Au 5d": 5, "C 2p": 4, "the rest": 15}, "states_at_the_fermi_level_per_eV_per_atom_of_its_element": {"Nb 4d": 0.79, "Au 5d": 0.2, "Zn 3d": 0.021, "C 2p": 0.094}}, "ground_state": {"method": "r²SCAN", "program": "our DFT code", "energy_above_hull_meV_per_atom": 52, "magnetic_order": "none"}, "notes_on_the_results": {"notes": ["Within 1.5 eV of the Fermi level the density of states, per eV and atom and averaged over about 0.1 eV, is highest (1.02) at −1.10 eV. It stays above half of that from −1.48 to −0.78 eV. Within 1.5 eV of the Fermi level it is lowest (0.19) at +0.65 eV."]}, "run_times": {"this_property": ["Our DFT code, r²SCAN single point with density of states (8 atoms, 507 k-points, 2,880-point k-mesh for the density of states): 46 s on 4 vCPUs (AMD EPYC)."]}}